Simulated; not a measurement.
{"formula": "KRhNpSe3", "space_group": "P2_1/m", "property": "Mössbauer parameters", "of": {"nucleus": "237Np"}, "method": {"name": "r²SCAN+rVV10", "program": "dft", "known_error": "In our tests its isomer shifts missed 6 measured ones by 6 mm/s on average, of a range of 92."}, "notes": ["The parameters are for atoms at rest. They are calculated with harder PAW data than usual. Velocities are for the γ ray of 59.54 keV. The coupling is eQVzz, for the ground level's tabulated quadrupole moment Q of +3886 mb (Stone, IAEA, INDC(NDS)-0833, 2021).", "The isomer shift is against NpAl₂, from the density at the nucleus by a straight line that is fitted to the measured shifts of 6 sites. So few sites, of which only one is in a metal, make the known error itself unsure. The one of Np(VI) was missed by 16 mm/s when it was left out of the fit. We haven't compared this nucleus's calculated couplings with measured ones.", "Spin–orbit coupling is left out, which can move the gradients at and beside Np. In our tests it moved some heavy elements' by next to nothing, and Bi's in Bi₂Se₃ by over half.", "The gradients are those of the magnetic state, whose order, uneven filling of the orbitals or slight distortion can give a site a gradient or an asymmetry that the structure's symmetry forbids.", "The remaining notes are on the crystal's structure and ground state.", "A partly filled 5f shell has several states in r²SCAN, and a calculation can end in one that is up to 0.1 eV per atom above the lowest, with another gap and another ranking of the magnetic orders.", "The ground state's moments on neptunium are the spins alone, without the orbital moments that spin–orbit coupling brings. The real moments on neptunium, and their order, may be quite different, or they may vanish.", "r²SCAN puts the filled 5f levels of neptunium too high and the empty ones too low, which can close a gap.", "r²SCAN+rVV10 can give a metal moments that are too large, or that the real one lacks, and can choose the wrong order."], "structure": {"cell": {"a": 8.925, "b": 4.112, "c": 9.411, "beta": 106.18}, "sites": [["K", "2e", 0.1929, 0.25, 0.2349], ["Rh", "2e", 0.0808, 0.25, 0.5872], ["Np", "2e", 0.6769, 0.25, 0.1549], ["Se", "2e", 0.1098, 0.25, 0.8621], ["Se", "2e", 0.5509, 0.25, 0.8365], ["Se", "2e", 0.7985, 0.25, 0.4713]], "relaxed_in": "r²SCAN+rVV10", "starting_structure": "a calculated one from the Alexandria database"}, "values": {"sites": {"Np": {"isomer_shift_mm_per_s": 12, "quadrupole_coupling_mm_per_s": null}}}, "ground_state": {"method": "r²SCAN+rVV10", "program": "dft", "energy_above_hull_meV_per_atom": 117, "magnetic_order": "antiferromagnetic"}, "notes_on_the_results": {"notes": ["At Np the calculation gives a quadrupole coupling eQVzz of +14.14 mm/s, from Vzz = +7.23 along c and η = 0.58, with Vzz in 10²¹ V/m².", "No quadrupole coupling is given as a value, since the f shell may be partly filled, and this calculation can't be relied on for which of its orbitals are filled.", "No hyperfine field is given, since at Np it usually comes mostly from the 5f electrons' orbital moment, which needs spin–orbit coupling."]}, "run_times": {"this_property": ["r²SCAN+rVV10 single point with electric field gradients, 2 runs (24 atoms, spin-polarised, 800 eV cutoff): 8.2 min (144 k-points) and 18 min (288 k-points) on 32 vCPUs (Intel Xeon)."]}}